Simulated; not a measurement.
{"formula": "Zr2Ni", "space_group": "I4/mcm", "property": "electric field gradients and quadrupole couplings", "method": {"name": "r²SCAN", "program": "our DFT code", "known_error": "In our tests on 74 crystals, 83 quadrupole couplings of various elements lay typically 10% from the measured ones, and within 25% four times in five, though small ones can be far off."}, "notes": ["The gradients are for atoms at rest. Vzz is the tensor's principal value of largest size. A coupling is the size of eQVzz/h, for the isotope's tabulated quadrupole moment Q (Stone, IAEA, INDC(NDS)-0833, 2021).", "The gradient at Ni is less sure than the known error says. In our repeats of gradients over 0.3 × 10²¹ V/m² that passed our other checks, our DFT code's and VASP's sizes differed by over a quarter at 17 of 48 sites of Ni and 12 of 44 of Ir, against 4% of all others."], "caution": "Some of these results are doubtful; see the notes after them.", "values": {"sites": {"Zr": {"Vzz_1e21_V_per_m2": -8.22, "asymmetry": 0.48, "isotope": "91Zr", "quadrupole_coupling_size_MHz": 35.0, "highest_NQR_line_MHz": 10.1}, "Ni": {"Vzz_1e21_V_per_m2": -0.05, "asymmetry": 0.0, "Vzz_axis": "along c (towards a neighbouring Ni)", "isotope": "61Ni", "quadrupole_coupling_size_MHz": 0.195, "highest_NQR_line_MHz": 0.097}}}, "structure": {"cell": {"a": 6.472, "c": 5.245}, "sites": [["Zr", "8h", 0.1644, 0.6644, 0], ["Ni", "4a", 0, 0, 0.25]], "relaxed_in": "r²SCAN", "starting_structure": "a measured one from the Crystallography Open Database"}, "ground_state": {"method": "r²SCAN", "program": "our DFT code", "energy_above_hull_meV_per_atom": 0, "magnetic_order": "none"}, "notes_on_the_results": {"notes": ["At Ni, a coarser mesh of k-points changes the gradient by 14%.", "By Löwdin's projections, Ni's d orbitals hold 8.81 electrons, and dxy + dx²−y² − (dxz + dyz)/2 − dz² is +0.06, with z along the axis of Vzz. These counts move charge from anions to cations, so they compare only between sites with like neighbours, and to about 0.03 electron. A positive imbalance makes Vzz more positive, but uneven p orbitals, which aren't counted, often outweigh it.", "At Zr, a coarser mesh of k-points may change the gradient by up to a quarter, or by 0.04 × 10²¹ V/m² where it is small."]}, "run_times": {"this_property": ["Our DFT code, r²SCAN single point with electric field gradients (6 atoms, 16×16×16 k-mesh): 11 s on 16 vCPUs (AMD EPYC).", "Our DFT code, r²SCAN single point with electric field gradients (6 atoms, 12×12×12 k-mesh): 14 s on 4 vCPUs (AMD EPYC).", "Our DFT code, r²SCAN single point (6 atoms, 768 k-points): 10 s on 4 vCPUs (AMD EPYC).", "Together these used 4.5 vCPU-minutes."]}}